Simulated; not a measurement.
{"formula": "Fr3Co2Br8", "space_group": "R-3m", "property": "magnetic ordering temperature, exchange couplings and magnons", "method": {"name": "r²SCAN linear response, with a classical Monte Carlo", "program": "The DFT code and UppASD 6.0.2", "known_error": "For each of ten metals of 3d elements in our tests, it gave too high an ordering temperature, by a factor of up to two, and for SrFeO₃ by four."}, "notes": ["These values belong to the calculated collinear order, which may well not be the real one, and another order would have others.", "The spins are turned slightly, with all the electrons free to relax, and the energy is mapped on E = −Σ J e·e over pairs of unit vectors, so a positive J favours parallel spins.", "The response is on a k-mesh of 196 points, with 142 empty bands and a smearing of 0.1 eV.", "The response leaves out the U with which the crystal was relaxed.", "The model leaves out anisotropy, which can hold a collinear order against a small gain.", "The Curie–Weiss temperature is much rougher than an ordering temperature, and can have the wrong sign where couplings compete.", "A coupling's neighbours are the number of such pairs that an atom of its first site has, on average.", "An element's sites are numbered as they come in the structure.", "The values leave out spin–orbit coupling.", "The remaining notes are on the crystal's structure and ground state.", "Nearly all the compounds of Fr from which the hull is built are copies of like elements' compounds, so a missing competing phase is likelier than usual.", "r²SCAN+U+rVV10 can choose the wrong magnetic order, or give one to a crystal that really has none."], "caution": "Some of these results are doubtful; see the notes after them.", "structure": {"cell": {"a": 7.426, "c": 30.248}, "sites": [["Fr", "3a", 0, 0, 0], ["Fr", "6c", 0, 0, 0.2083], ["Co", "6c", 0, 0, 0.4064], ["Br", "6c", 0, 0, 0.3279], ["Br", "18h", 0.1623, 0.8377, 0.1035]], "relaxed_in": "r²SCAN+U+rVV10 (U = 2.3 eV on Co)", "starting_structure": "a guess, made by putting other elements into another crystal's structure, with its cell estimated from like compounds, by learned potentials and a fit to DFT's volumes"}, "values": {"curie_temperature_K": null, "mean_field_temperature_K": null, "curie_weiss_temperature_K": -4.4, "model_keeps_the_order": false, "magnon_bandwidth_meV": null, "mean_spins_with_what_they_induce_μB": {"Co": 3.49}, "chief_couplings": [{"pair": "Co–Co", "distance_Å": 5.67, "neighbours": 1, "J_meV": 2.85}, {"pair": "Co–Co", "distance_Å": 6.16, "neighbours": 3, "J_meV": 0.59}, {"pair": "Co–Co", "distance_Å": 7.43, "neighbours": 6, "J_meV": -0.96}, {"pair": "Co–Co", "distance_Å": 9.65, "neighbours": 3, "J_meV": 0.07}, {"pair": "Co–Co", "distance_Å": 10.96, "neighbours": 6, "J_meV": -0.07}]}, "ground_state": {"method": "r²SCAN+U+rVV10", "program": "dft", "energy_above_hull_meV_per_atom": 66, "magnetic_order": "ferromagnetic", "kind_of_order_is_decided_in_this_method": false}, "notes_on_the_results": {"notes": ["An oxide or a halide without a gap is often a false metal, whose couplings can be far from the real crystal's.", "In this calculation it is a metal. The moments on Br1 (0.11 μB) and Br2 (0.12 μB) count as induced, and not as spins.", "All of one atom's couplings add up to: Co −1.14 meV. The model fades them out between 7 and 14 Å, and each sum is of the faded ones, though the chief couplings are given whole.", "Cooled in UppASD, the model ends in a spiral with a period of about 12 Å, 3.4 meV per spin below this order. In that state the Co–Co pairs at 6.16 Å that are parallel in this order have a mean cosine of +0.10, and the Co–Co pairs at 7.43 Å that are parallel in this order have a mean cosine of −0.48.", "In a classical Monte Carlo (UppASD) the cooled state orders at 6.6 K, against 22 K in mean field. Since that state isn't the collinear order that was calculated, neither of its temperatures is given as a value. Couplings from small turns may not hold so far from the calculated order, so they suggest only that turning some spins would lower it.", "The remaining notes are on the crystal's structure and ground state.", "The magnetic order is undecided, since the lowest states are too close to rank with confidence.", "The crystal comes out as a metal with its U, which suits insulators: a U favours moments, and an order of charges or orbitals that would open a gap can be missed."]}, "run_times": {"this_property": ["r²SCAN single point (13 atoms, 32 k-points, spin-polarised, light settings): 40 s on 4 vCPUs (Intel Xeon).", "r²SCAN single point with exchange couplings (13 atoms, 196 k-points, spin-polarised): 3.6 min on 16 vCPUs (AMD EPYC).", "UppASD, classical Heisenberg Monte Carlo temperature scan with the model's ground state (2 spins and 43 couplings per cell, supercells of some thousands of spins): 54 s on 16 vCPUs (AMD EPYC).", "Together these used 74 vCPU-minutes."]}}